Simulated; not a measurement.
{"formula": "Ba2BiVO6", "space_group": "Cmc2_1", "property": "second-order optical susceptibility", "method": {"name": "r²SCAN perturbation theory to third order, for the electrons at low frequency with the ions held", "program": "The DFT code, with our own scripts for the figures over directions", "known_error": "In our tests on 17 crystals with gaps over 1.5 eV in r²SCAN, a main entry was typically 15% from the one measured with infrared light and at worst 3 times it, in NaNO₂, and small entries were far rougher."}, "notes": ["The response has local fields but no excitons, and keeps r²SCAN's own gap, which is about 3.3 eV on its k-mesh, though a mesh can miss the band edges.", "d is half of χ⁽²⁾, in Voigt's notation with x, y and z along a, b and c. Symmetry, and Kleinman's at low frequency, gives the entries that aren't listed, and all change sign in the inverted crystal.", "A powder's d is Kurtz and Perry's root mean square over orientations, which ignores phase matching. The largest d is a size, without its sign.", "Where a cation has a lone pair, as Pb, Bi and Sn can, r²SCAN can greatly overstate the polar distortion, as it did in PbTiO₃ and Sn₂P₂S₆.", "The tests that give the known error had no compound of Bi.", "The values leave out spin–orbit coupling.", "The remaining notes are on the crystal's structure and ground state.", "With spin–orbit coupling a gap in r²SCAN is usually too narrow, so it needn't be nearer the real one than the gap without."], "structure": {"cell": {"a": 10.047, "b": 12.803, "c": 5.86}, "sites": [["Ba", "8b", 0.1977, 0.1117, 0], ["Bi", "4a", 0, 0.4232, 0.0227], ["V", "4a", 0, 0.1873, 0.4527], ["O", "4a", 0, 0.0619, 0.3465], ["O", "4a", 0, 0.191, 0.7442], ["O", "8b", 0.1338, 0.4944, 0.762], ["O", "8b", 0.139, 0.2454, 0.3405]], "relaxed_in": "r²SCAN", "starting_structure": "a calculated one from the Open Quantum Materials Database"}, "values": {"powder_d_pm_per_V": 1.3, "largest_d_with_pump_and_harmonic_polarised_alike_pm_per_V": 2.09, "light_polarised_for_that_d": "along c", "d_pm_per_V": {"d33": 2.09, "d31": -1.61, "d32": -0.81}, "refractive_indices_for_light_polarised": {"along a": 1.871, "along b": 1.826, "along c": 1.997}, "miller_ratio_pm_per_V": 0.073}, "ground_state": {"method": "r²SCAN", "program": "dft", "energy_above_hull_meV_per_atom": 44, "magnetic_order": "none"}, "notes_on_the_results": {"notes": ["Miller's ratio is the powder's d over the cube of the mean linear susceptibility. The run bounds its own numerical error at 0.05 pm/V in an entry of d.", "The remaining notes are on the crystal's structure and ground state.", "Without spin–orbit coupling, a wide gap in r²SCAN of an oxide of Bi is typically within about 10% of the measured edge of absorption."]}, "run_times": {"this_property": ["r²SCAN DFPT Raman tensors and χ⁽²⁾ with their ground state (20 atoms, 12 k-points, 96-point k-mesh for the field's response in a reduced basis): 29 min on 16 vCPUs (AMD EPYC)."]}}